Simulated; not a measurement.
{"formula": "Pd6InSb2", "space_group": "P-62m", "property": "optical response and colour of a metal", "method": {"name": "r²SCAN", "program": "dft", "known_error": "In our tests on 21 metals, its reflectance near 633 nm missed the measured one by 4 percentage points in the median, but by 19 to 28 in copper, TiN and AuAl₂, and in an earlier test by 38 in VN."}, "notes": ["The spectrum is that of independent particles, without local fields or spin–orbit coupling. The free electrons' damping isn't calculated, but taken as 0.1 eV. The transitions between bands are smeared by 0.1 eV, and their lifetimes, which would smooth peaks and dips, are left out.", "A reflectance is a flat surface's at normal incidence, and the colour is that of its mirror reflection in daylight. They and ε are means over polarisations. The film is free-standing and has that mean ε, and the sunlight is AM1.5G. The sphere is far smaller than the wavelength, and a value for a range is a mean over photon energy.", "The lowest plasmon is taken as the first energy at which ε₁ rises through zero with an ε₂ under 2, or under 5 if that zero is sharp. The strongest peak of energy loss can lie far higher. Over 8 eV ε₁ often grazes zero, so the plasmon can be many eV wide, and another zero could have counted. Its energy hasn't been tested against measurement."], "structure": {"cell": {"a": 7.371, "c": 3.287}, "sites": [["Pd", "3f", 0.3769, 0, 0], ["Pd", "3g", 0.7076, 0, 0.5], ["In", "1a", 0, 0, 0], ["Sb", "2d", "1/3", "2/3", 0.5]], "relaxed_in": "r²SCAN", "starting_structure": "a calculated one from the Alexandria database"}, "values": {"unscreened_plasma_energy_of_free_electrons_eV": 3.62, "least_unscreened_plasma_energy_over_polarisations_eV": 3.44, "polarisation_of_plasmon_and_onset": "along c", "lowest_plasmon_eV": 16.44, "interband_onset_eV": null, "reflectance_percent": {"450 nm": 50, "550 nm": 58, "633 nm": 62, "650 nm": 64}, "permittivity_at_633_nm": {"ε1": -7.8, "ε2": 18}, "interband_ε2": {"0.5 eV": 38, "0.75 eV": 50, "1 eV": 53, "1.25 eV": 49, "1.5 eV": 30, "2 eV": 18, "3 eV": 9.4, "5 eV": 6.7}, "plasmonic_quality_−ε1/ε2_at_633_nm": 0.43, "colour_CIELAB": {"L*": 81, "a*": 0, "b*": 8, "C*": 8}, "sunlight_absorbed_by_an_opaque_piece_percent": 38, "daylight_through_a_10_nm_film_percent": 27, "width_of_hyperbolic_range_eV": 0.0, "absorption_of_a_small_sphere_in_water_um2_per_um3": {"400 to 700 nm": 20, "700 to 1350 nm": 3.9}, "mean_interband_ε2_from_800_to_2500_nm": 46}, "ground_state": {"method": "r²SCAN", "program": "dft", "energy_above_hull_meV_per_atom": 14, "magnetic_order": "none"}, "notes_on_the_results": {"notes": ["The free electrons' plasma energy is 3.62 eV (3.4 across c and 4.0 along c). The plasmon is given for light polarised along c, where the crystal conducts best. That polarisation's ε₁ first rises through zero at 1.24 eV, but with an ε₂ of 23 that is too damped to count as a plasmon. The lowest zero that is sharp, or has little loss, is the plasmon at 16.44 eV.", "Up to 8 eV, the mean ε₂ of the transitions between bands has a local peak of 57 at 1.1 eV. For light polarised along c, the ε₂ of the transitions between bands is already over 1 at 0.3 eV, the lowest energy that is looked at, so no onset is given. A clear window, in which it stays under 1 just above the plasmon, is looked for only where the plasmon lies under 5 eV.", "At 633 nm, depending on the polarisation, it reflects 64% across c and 59% along c, a contrast of 5 points.", "The absorption of a small sphere of it in water has no strong, clear peak between 0.5 and 5 eV, but rises to 68 μm² per μm³ by 5 eV. The sphere's plasmon needs ε₁ near −3.5 and a small ε₂.", "From 4.24 eV to 5.97 eV, ε₁ is negative for one polarisation and positive for another, and that is the widest of several such stretches. But to count as hyperbolic it has to be larger in size than ε₂ in both, and no such range is 0.05 eV wide. Within that stretch it comes nearest at 4.72 eV, where ε is −1.4 + 7.6i across c and 0.93 + 6.7i along c."]}, "run_times": {"this_property": ["r²SCAN single point with independent-particle optics (9 atoms, 468 k-points, 154 bands, k·p interpolation between the k-points): 1.8 min on 4 vCPUs (AMD EPYC)."]}}